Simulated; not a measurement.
{"material": "amorphous SiO₂/largely crystalline HfO₂ with an oxide layer of 75% La and 25% Dy", "family": "dipole layers between amorphous silica and largely crystalline hafnia", "design": {"dopant": "La", "codopant": "Dy", "share": 25}, "added_cations_1e14_per_cm2": {"Dy": 1.81, "La": 5.44}, "method": "Learned potentials made this structure. NEP89 quenched the two films, and PET-MAD relaxed them, and then, with every mass set to 25 u, melted the middle of the stack at 5000 K, held it at 3200 K for 4.5 ps, cooled it to 1400 K in 9 ps and then to 100 K, and relaxed it. r²SCAN in our DFT code at 500 eV (PAW, Γ point, dipole correction) then relaxed it for up to 12 steps, towards 0.12 eV/Å. Atoms tagged 0 stayed where the potentials put them, and those tagged 2 moved as one body. The undoped stacks' and crystalline oxides' values were calculated beforehand in our DFT code, with the same PAW files. A threshold shift is the vacuum step of a blank, which is the same stack with a layer of HfO₂, less this stack's. The learned potential is poor for open 4f shells, so it melted Y in place of Dy, and only the DFT relaxation tells the two apart. There Dy is trivalent, with its 4f electrons held in the core, so their levels are left out of the gap.", "check_against_measurements": "This method missed its check: for six elements, differences between mean shifts were 0.32 V off, where 0.25 was allowed and predicting no change gives 0.44. That supports a large change's direction, and not its size. The other quantities are unchecked. Measured with Dy alone, in other stacks: about −0.25 V from a 1 nm cap, of which an unknown share reached the interface (Van Elshocht et al., Journal of Vacuum Science and Technology B 27, 209, 2009).", "limits": "There is no silicon channel, gate metal or fixed charge, and the layer was put at the interface by hand. The potentials have no explicit long-range electrostatics. PET-MAD's energies favour large dipoles more than r²SCAN's do, so it probably exaggerates differences between layers. The slab's free faces can set its gap. The melt's height is fixed by an assumed volume for each oxide, which the added thickness mostly repeats.", "note": "This is one small glass. Its step scatters from glass to glass by 0.6 to 1.2 V, depending on the layer, so only the mean of many is a prediction. A state's shares are as our DFT code divides it among the atoms, and another division would give other shares.", "caution": "Some of these results are doubtful; see the notes after them.", "zero_of_the_shifts": "The blank only adds HfO₂ to HfO₂, which should shift nothing, yet its vacuum step lies 0.26 ± 0.05 V from that of the stack with no layer, for an unknown cause. So the zero of these shifts is unsure by about that much, and those from the blank were mostly more negative than the measured ones.", "threshold_shift_of_all_cells_V": {"mean": -0.62, "standard_error": 0.06, "cells": 127, "mean_from_the_stack_with_no_layer": -0.359}, "r2SCAN": {"vacuum_step_hafnia_less_silica_eV": -0.879, "slab_gap_eV": 4.377, "highest_filled_state_shares": {"Si": 0.0, "O": 0.96, "Hf": 0.04, "La": 0.0, "Dy": 0.0}, "lowest_empty_state_shares": {"Si": 0.01, "O": 0.44, "Hf": 0.46, "La": 0.06, "Dy": 0.04}, "threshold_shift_V": -0.904, "largest_force_left_eV_per_angstrom": 0.101, "dopants": {"Dy": {"effective_coordination_number": 5.15, "oxygen_bond_angstrom": 2.28, "share_of_its_oxygens_on_Si": 0.33, "share_of_its_oxygens_on_Hf": 0.67}, "La": {"effective_coordination_number": 5.39, "oxygen_bond_angstrom": 2.425, "share_of_its_oxygens_on_Si": 0.5, "share_of_its_oxygens_on_Hf": 0.61}}, "Si_O_Si_bridges": 40, "oxygens_on_one_Si": 16, "O_O_bonds": 0}, "structure_from_the_learned_potentials": {"cell_angstrom": [10.5, 10.5, 30.0], "elements": "Si Si Si O O Si O Si O O O O O Si O Si O Si O O O Si O O Si O O O O O Si Si Si O Si Si O Si O O O O Si O Si O O O O O Si Si O O O Si Si O O O Si O O Si O O O O O O O O O O Hf O Hf Hf Hf O O Hf O O O O O O Hf Hf O Hf Hf O O Hf Hf O O Hf Hf Hf O O O Hf O Hf O Hf Hf O O O O O Hf O O Hf O O O O O O O O O O Hf O O O O O Hf O O Hf O O O Hf O O O La O O La O O Dy O La La O O O La Dy O La", "tags": "01111111100001010101110111110010001100111110011111000000000100001001011121112222112112211221212212122121211122121112112211112121121122212122222111111111111111111111", "positions_angstrom": [[6.223, 4.49, 6.744], [7.582, 3.324, 9.317], [6.585, 3.387, 12.27], [2.687, 5.047, 11.748], [9.121, 7.046, 13.265], [1.456, 5.596, 10.904], [1.108, 4.748, 9.587], [9.419, 7.07, 11.701], [0.024, 5.819, 11.667], [4.187, 0.811, 6.093], [7.568, 8.087, 6.195], [6.368, 3.982, 8.272], [7.666, 4.291, 5.996], [5.917, 0.488, 17.08], [9.73, 7.758, 7.676], [4.593, 1.231, 12.168], [4.166, 2.169, 8.287], [6.941, 10.013, 12.029], [9.373, 4.705, 7.93], [8.06, 9.788, 13.113], [3.108, 1.2, 12.847], [1.828, 0.129, 12.624], [4.89, 8.663, 6.548], [5.895, 2.034, 16.741], [2.404, 8.379, 14.536], [5.553, 6.368, 10.585], [10.299, 8.378, 11.24], [7.432, 0.512, 10.855], [3.679, 10.112, 8.387], [10.27, 10.38, 7.404], [7.607, 0.385, 9.256], [9.988, 9.17, 8.418], [6.169, 7.696, 7.004], [6.127, 0.39, 8.569], [6.677, 7.419, 10.188], [5.93, 5.312, 14.372], [9.416, 6.224, 5.646], [9.2, 7.764, 6.141], [9.134, 3.655, 9.986], [6.586, 4.88, 12.925], [6.299, 0.395, 18.727], [1.813, 9.878, 14.083], [1.247, 8.567, 10.554], [8.571, 9.499, 9.095], [10.389, 3.931, 8.943], [8.204, 6.936, 10.621], [8.074, 1.85, 8.725], [6.687, 3.382, 10.66], [2.015, 7.121, 10.509], [0.55, 0.936, 12.262], [9.216, 4.729, 6.3], [3.746, 9.859, 6.767], [6.428, 7.874, 8.627], [5.076, 3.48, 6.138], [2.205, 9.547, 6.226], [0.645, 10.102, 6.07], [0.906, 2.618, 6.401], [0.977, 9.071, 9.038], [0.717, 1.18, 5.598], [4.37, 5.448, 13.992], [3.995, 2.358, 6.667], [5.842, 6.102, 6.706], [2.51, 2.918, 6.275], [4.596, 0.791, 9.05], [4.378, 0.97, 10.606], [0.59, 2.769, 8.021], [10.373, 3.712, 5.724], [2.231, 9.492, 11.479], [10.183, 8.895, 5.375], [4.572, 10.203, 16.688], [5.009, 2.776, 12.516], [7.185, 10.154, 16.482], [9.654, 4.556, 22.802], [9.325, 0.625, 18.674], [8.114, 5.205, 16.146], [4.438, 5.843, 20.911], [0.905, 0.421, 23.096], [6.154, 8.329, 24.192], [2.65, 3.083, 24.195], [6.154, 9.803, 22.803], [9.472, 6.637, 15.81], [8.294, 4.566, 19.337], [6.153, 1.831, 22.61], [10.261, 1.268, 15.725], [6.373, 4.235, 15.507], [4.402, 1.786, 24.568], [0.904, 1.791, 24.568], [3.8, 8.27, 19.974], [9.928, 2.121, 17.428], [9.653, 3.085, 24.195], [2.655, 9.806, 22.809], [9.85, 7.19, 20.533], [6.15, 3.082, 24.194], [6.944, 5.377, 18.002], [0.904, 7.039, 24.568], [9.657, 8.334, 24.197], [7.96, 9.438, 18.422], [2.654, 1.833, 22.609], [4.338, 0.521, 20.874], [4.403, 0.419, 23.094], [4.401, 5.668, 23.088], [9.709, 1.341, 20.534], [6.157, 7.08, 22.606], [9.64, 3.102, 19.758], [7.899, 1.786, 24.566], [5.544, 3.821, 17.572], [8.733, 3.707, 17.34], [2.644, 6.604, 20.384], [7.904, 7.036, 24.561], [0.903, 5.673, 23.092], [6.043, 1.522, 20.403], [0.9, 4.233, 24.621], [7.925, 5.814, 20.898], [0.861, 5.824, 21.049], [9.082, 4.368, 14.648], [4.402, 4.228, 24.616], [2.549, 4.302, 17.222], [2.264, 10.493, 18.452], [9.66, 1.836, 22.611], [2.654, 8.332, 24.195], [6.559, 3.227, 19.489], [3.876, 3.233, 18.367], [2.256, 5.911, 18.565], [6.363, 8.134, 18.282], [7.902, 4.229, 24.617], [9.334, 8.772, 17.231], [9.656, 9.806, 22.808], [7.817, 0.738, 20.967], [1.294, 5.411, 15.958], [6.153, 4.553, 22.803], [2.608, 9.922, 20.197], [4.339, 5.371, 16.899], [4.405, 7.034, 24.561], [2.652, 7.083, 22.608], [9.664, 7.085, 22.609], [1.227, 2.739, 17.664], [7.902, 5.668, 23.09], [0.925, 0.438, 20.968], [2.65, 4.556, 22.806], [7.903, 0.418, 23.095], [4.406, 9.476, 24.62], [7.902, 9.478, 24.62], [0.906, 9.482, 24.625], [0.16, 5.645, 14.268], [3.97, 8.249, 14.164], [1.086, 8.212, 20.014], [7.571, 2.397, 12.975], [0.674, 7.321, 17.414], [1.518, 7.239, 13.812], [2.347, 8.451, 16.156], [4.098, 7.014, 12.118], [5.59, 0.13, 12.745], [6.632, 6.664, 15.051], [3.027, 3.688, 13.598], [3.044, 3.019, 15.622], [4.747, 7.692, 16.637], [2.499, 0.859, 16.424], [8.319, 8.481, 20.165], [6.354, 8.676, 11.247], [9.608, 6.078, 18.873], [8.377, 8.622, 15.014], [6.063, 7.255, 20.312], [0.912, 3.928, 13.543], [9.681, 2.224, 13.63]]}, "structure_after_r2SCAN": {"cell_angstrom": [10.5, 10.5, 30.0], "elements": "Si Si Si O O Si O Si O O O O O Si O Si O Si O O O Si O O Si O O O O O Si Si Si O Si Si O Si O O O O Si O Si O O O O O Si Si O O O Si Si O O O Si O O Si O O O O O O O O O O Hf O Hf Hf Hf O O Hf O O O O O O Hf Hf O Hf Hf O O Hf Hf O O Hf Hf Hf O O O Hf O Hf O Hf Hf O O O O O Hf O O Hf O O O O O O O O O O Hf O O O O O Hf O O Hf O O O Hf O O O La O O La O O Dy O La La O O O La Dy O La", "tags": "01111111100001010101110111110010001100111110011111000000000100001001011121112222112112211221212212122121211122121112112211112121121122212122222111111111111111111111", "positions_angstrom": [[6.223, 4.49, 6.744], [7.562, 3.312, 9.334], [6.427, 3.301, 12.249], [2.542, 4.926, 11.803], [8.939, 6.904, 13.223], [1.373, 5.542, 10.922], [1.119, 4.732, 9.56], [9.327, 6.976, 11.673], [-0.089, 5.726, 11.607], [4.187, 0.811, 6.093], [7.568, 8.087, 6.195], [6.368, 3.982, 8.272], [7.666, 4.291, 5.996], [5.498, 0.082, 17.065], [9.73, 7.758, 7.676], [4.491, 1.116, 12.173], [4.166, 2.169, 8.287], [6.896, 9.952, 12.064], [9.373, 4.705, 7.93], [7.975, 9.765, 13.208], [3.016, 1.045, 12.87], [1.723, -0.006, 12.684], [4.89, 8.663, 6.548], [5.692, 1.598, 16.626], [2.149, 8.127, 14.524], [5.481, 6.338, 10.535], [10.222, 8.282, 11.207], [7.393, 0.442, 10.882], [3.679, 10.112, 8.387], [10.27, 10.38, 7.404], [7.595, 0.364, 9.283], [9.988, 9.17, 8.418], [6.169, 7.696, 7.004], [6.127, 0.39, 8.569], [6.629, 7.375, 10.181], [5.691, 5.05, 14.431], [9.416, 6.224, 5.646], [9.2, 7.764, 6.141], [9.114, 3.662, 9.97], [6.344, 4.784, 12.938], [5.81, 0.002, 18.719], [1.664, 9.683, 14.113], [1.188, 8.498, 10.554], [8.571, 9.499, 9.095], [10.389, 3.931, 8.943], [8.141, 6.838, 10.565], [8.062, 1.834, 8.77], [6.628, 3.362, 10.653], [1.962, 7.052, 10.538], [0.452, 0.839, 12.382], [9.216, 4.729, 6.3], [3.746, 9.859, 6.767], [6.428, 7.874, 8.627], [5.076, 3.48, 6.138], [2.205, 9.547, 6.226], [0.645, 10.102, 6.07], [0.906, 2.618, 6.401], [0.977, 9.071, 9.038], [0.717, 1.18, 5.598], [4.126, 5.181, 14.092], [3.995, 2.358, 6.667], [5.842, 6.102, 6.706], [2.51, 2.918, 6.275], [4.596, 0.791, 9.05], [4.318, 0.904, 10.601], [0.59, 2.769, 8.021], [10.373, 3.712, 5.724], [2.138, 9.415, 11.507], [10.183, 8.895, 5.375], [4.095, 9.89, 16.728], [4.867, 2.674, 12.487], [6.637, 9.537, 16.52], [9.038, 4.012, 22.843], [8.755, 0.172, 18.716], [7.862, 4.92, 16.234], [3.838, 5.284, 20.965], [0.289, -0.123, 23.136], [5.538, 7.785, 24.232], [2.034, 2.539, 24.235], [5.538, 9.259, 22.843], [9.206, 6.376, 15.825], [7.807, 4.086, 19.356], [5.538, 1.287, 22.65], [9.831, 0.821, 15.85], [6.125, 3.928, 15.51], [3.786, 1.242, 24.608], [0.288, 1.247, 24.608], [3.227, 7.757, 20.121], [9.495, 1.702, 17.551], [9.038, 2.541, 24.235], [2.039, 9.262, 22.849], [9.275, 6.679, 20.565], [5.535, 2.537, 24.234], [6.532, 4.926, 18.011], [0.288, 6.495, 24.608], [9.041, 7.79, 24.237], [7.412, 8.958, 18.534], [2.038, 1.289, 22.649], [3.759, 0.031, 20.882], [3.788, -0.125, 23.134], [3.786, 5.124, 23.128], [9.107, 0.838, 20.581], [5.541, 6.535, 22.646], [9.144, 2.595, 19.788], [7.284, 1.242, 24.606], [5.187, 3.36, 17.495], [8.362, 3.297, 17.346], [2.061, 6.087, 20.466], [7.289, 6.492, 24.602], [0.287, 5.128, 23.132], [5.455, 1.071, 20.409], [0.284, 3.689, 24.661], [7.37, 5.29, 20.927], [0.257, 5.296, 21.088], [8.832, 4.125, 14.718], [3.786, 3.683, 24.656], [2.155, 3.927, 17.217], [1.658, 9.898, 18.477], [9.044, 1.291, 22.651], [2.039, 7.788, 24.235], [6.072, 2.759, 19.479], [3.499, 2.624, 18.17], [1.763, 5.428, 18.62], [5.776, 7.691, 18.426], [7.286, 3.685, 24.657], [8.834, 8.311, 17.398], [9.04, 9.262, 22.848], [7.2, 0.246, 20.998], [1.013, 5.141, 15.961], [5.537, 4.009, 22.843], [2.026, 9.417, 20.248], [3.957, 4.948, 16.973], [3.789, 6.49, 24.601], [2.037, 6.539, 22.648], [9.049, 6.541, 22.649], [0.795, 2.377, 17.699], [7.287, 5.124, 23.13], [0.306, -0.106, 21.004], [2.035, 4.011, 22.846], [7.288, -0.126, 23.135], [3.79, 8.932, 24.66], [7.287, 8.934, 24.66], [0.29, 8.937, 24.665], [-0.1, 5.428, 14.287], [3.726, 7.988, 14.178], [0.52, 7.69, 20.067], [7.419, 2.311, 12.939], [0.329, 7.032, 17.511], [1.254, 7.018, 13.78], [1.997, 8.096, 16.139], [4.054, 6.756, 12.162], [5.505, 0.028, 12.74], [6.382, 6.387, 15.14], [2.758, 3.448, 13.593], [2.579, 2.679, 15.566], [4.406, 7.338, 16.616], [2.087, 0.551, 16.534], [7.759, 7.995, 20.259], [6.366, 8.598, 11.283], [9.086, 5.631, 18.858], [8.147, 8.4, 15.058], [5.459, 6.704, 20.379], [0.644, 3.745, 13.506], [9.454, 1.964, 13.758]]}, "notes_on_the_results": {"known_limit": "Where our DFT code holds a lanthanide's 4f shell in the core, it uses pslibrary's PAW files with an added f projector. That projector was set by agreement with VASP, so a repeat in VASP isn't wholly independent. "}, "run_times": ["melt and quench of 2 cells with the learned potential PET-MAD, 64 runs (164 atoms): 2,838 to 6,521 s each on 4 vCPUs (AMD EPYC, Intel Xeon).", "r²SCAN relaxation in our DFT code, 127 runs (164 atoms): 148 to 838 s each on 16 vCPUs (AMD EPYC, Intel Xeon).", "HSE06 single point in our DFT code, 4 runs (164 atoms): 502 to 893 s each on 16 vCPUs (AMD EPYC, Intel Xeon)."]}